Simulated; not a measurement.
{"material": "TiC on 4H-SiC(000-1)", "family": "contacts to silicon carbide", "design": {"semiconductor": "4H-SiC", "face": "(000-1)", "contact": "TiC"}, "name": "TiC on 4H-SiC(000-1)", "semiconductor": "4H-SiC", "semiconductor_face": "(000-1)", "contact": "TiC", "contact_structure": "rock salt", "contact_space_group": "Fm-3m", "spin": "none, so any magnetic order is left out", "terminating_element": null, "segregated_element": null, "method": "Periodic cells of alternating semiconductor and contact, each with two interfaces and its own orientation of the contact, which takes the strain. The learned potential PET-MAD chose each cell's endings and arrangement. Our DFT code then relaxed all but the semiconductor's middle in r²SCAN (PAW, 480 eV). A barrier joins r²SCAN's Fermi level to the bulk's HSE06 band edges through the electrostatic potential in that middle, with spin–orbit coupling in the valence edge. It is the named face's, and the interface energy is the mean of that face's and the opposite one's. The interface energy is against the bulk semiconductor and the strained contact, whose strain energy is the learned potential's, at the chemical potentials given, which are in the middle of any range that is left free, and against the pure element for any added atoms. That with no reservoir has each cell at the potentials that favour it least, of those that the two crystals allow. A relaxation has settled once its forces are under 0.12 eV/Å and the next step promises under 0.03 eV, or once they are under 0.35 eV/Å and two steps have gained under 0.03 eV.", "check_against_measurements": {"summary": "This method failed its comparison with measurements on such contacts. Against 8 published barriers of cleanly laid or reacted contacts on bare 6H-SiC, it was 0.39 eV off (root mean square), and 0.18 eV too high on average. Seven more, on oxygen-covered 3C-SiC, were 0.71 eV too low. Over all 15, the difference between two contacts was 0.51 eV off, which is worse than the 0.41 eV of predicting none, and had the right sign in only 12 of 23 pairs that differ by 0.2 eV or more. Most compounds, and interface energies, are unchecked. The calculated gaps are 0.11 to 0.14 eV under the measured ones in Hara's thesis (Kyoto University). So these values are this method's, and aren't known to be a real contact's.", "properties": {}}, "notes": ["with one cell, the barrier is that of the arrangement found, and another search could give a different one", "on this polar face the barrier is rough, as the potential's slope in the semiconductor's middle is followed in a straight line to the face", "every interface is clean and at 0 K; the search lets the outer 3 to 4 Å of each crystal mix, which for a reactive metal can take up most or all of the contact, as that may be only 11 Å thick", "the search is short and can miss the lowest arrangement, and the barriers have no image lowering or band bending", "the k-mesh is shifted to leave out the zone's centre, so states at a band's very edge aren't sampled; a negative barrier means that the Fermi level lies in the band, and its size is rough", "VASP supplied the band edges' small steps from the k-mesh to the true extrema, and the spin–orbit shift", "the search could add or remove outer atoms, so the element that meets the contact needn't be the one that usually ends this face"], "electron_barrier_eV": 0.32, "hole_barrier_eV": 2.82, "hse06_band_gap_eV": 3.14, "interface_energy_J_per_m2": 1.3, "interface_energy_with_no_reservoir_J_per_m2": 1.65, "values_are": "means over the cells", "cells_without_a_result": 0, "barrier_standard_error_eV": 0.27, "barrier_standard_error_is": "from the 0.27 eV by which such a contact's cells usually scatter", "chemical_potentials_against_the_elements_eV": {"Si": -0.36, "C": -0.36, "Ti": -1.73}, "cells": [{"contact_face": "(111)", "contact_strains_percent": [0.5, 0.5], "area_angstrom2": 24.6, "formula": "C42Si27Ti18", "electron_barrier_eV": 0.32, "hole_barrier_eV": 2.82, "interface_energy_J_per_m2": 1.3, "rough_electron_barrier_at_the_opposite_face_eV": 1.33, "k_mesh": [6, 6, 1], "largest_force_eV_per_angstrom": 0.106, "relaxation_settled": true, "thickest_mixed_layer_angstrom": 0.0, "contact_atoms": 33, "contact_atoms_over_3.6_angstrom_from_the_semiconductors": 21, "structure_from_the_learned_potential": {"lattice_angstrom": [[4.614, 2.664, 0.0], [-4.614, 2.664, 0.0], [-0.005, 1.754, 36.857]], "species": ["Ti", "Ti", "Ti", "C", "C", "C", "Ti", "Ti", "Ti", "Si", "Si", "Si", "C", "C", "C", "Si", "Si", "Si", "C", "C", "C", "Si", "Si", "Si", "C", "C", "C", "Si", "Si", "Si", "C", "C", "C", "Si", "Si", "Si", "C", "C", "C", "Si", "Si", "Si", "C", "C", "C", "Si", "Si", "Si", "C", "C", "C", "Si", "Si", "Si", "C", "C", "C", "Si", "Si", "Si", "C", "C", "C", "Ti", "Ti", "Ti", "C", "C", "C", "Ti", "Ti", "Ti", "C", "C", "C", "Ti", "Ti", "Ti", "C", "C", "C", "Ti", "Ti", "Ti", "C", "C", "C"], "cartesian_positions_angstrom": [[-3.067, 1.79, -14.878], [-1.53, 4.453, -14.878], [0.008, 1.79, -14.878], [-4.605, 2.675, -13.592], [-1.529, 2.675, -13.592], [1.546, 2.675, -13.592], [-3.071, 3.564, -12.434], [0.004, 3.564, -12.434], [-1.533, 0.9, -12.434], [1.538, 2.664, -10.365], [0.0, 5.328, -10.365], [-1.538, 2.665, -10.365], [-3.076, 3.553, -9.765], [0.0, 3.553, -9.766], [3.076, 3.553, -9.766], [-3.076, 3.556, -7.864], [0.0, 3.555, -7.865], [-1.538, 0.892, -7.865], [-0.0, 1.779, -7.258], [1.537, 4.443, -7.258], [-1.538, 4.444, -7.258], [0.0, 1.778, -5.35], [1.538, 4.442, -5.35], [-1.538, 4.442, -5.35], [1.538, 0.89, -4.727], [-1.538, 0.89, -4.728], [-0.0, 3.554, -4.728], [1.538, 0.888, -2.832], [-1.538, 0.888, -2.832], [0.0, 3.552, -2.832], [-1.538, 2.664, -2.209], [0.0, 0.0, -2.209], [1.538, 2.664, -2.209], [-1.538, 2.664, -0.315], [0.0, 0.0, -0.315], [1.538, 2.664, -0.315], [1.538, 0.888, 0.315], [-1.538, 0.888, 0.315], [0.0, 3.552, 0.315], [1.538, 0.888, 2.203], [-1.538, 0.888, 2.203], [0.0, 3.552, 2.203], [0.0, 1.776, 2.826], [1.538, 4.44, 2.826], [-1.538, 4.44, 2.826], [-0.0, 1.775, 4.716], [1.537, 4.439, 4.716], [-1.538, 4.439, 4.716], [1.538, 0.887, 5.356], [-1.538, 0.887, 5.356], [-0.0, 3.55, 5.356], [-1.539, 0.886, 7.23], [-3.077, 3.549, 7.231], [-0.001, 3.549, 7.231], [1.537, 2.66, 7.864], [-1.539, 2.661, 7.864], [-4.615, 2.661, 7.865], [-1.536, 2.66, 9.739], [1.539, 2.66, 9.739], [-4.612, 2.66, 9.739], [-3.074, 3.548, 10.419], [0.002, 3.548, 10.419], [-1.536, 0.884, 10.419], [-3.074, 1.773, 12.08], [0.002, 1.773, 12.08], [3.078, 1.773, 12.08], [-4.612, 2.658, 13.162], [-1.536, 2.658, 13.162], [1.54, 2.658, 13.162], [-3.074, 3.547, 14.503], [0.002, 3.547, 14.503], [-1.536, 0.884, 14.503], [-1.535, 4.432, 15.72], [0.002, 1.768, 15.72], [-3.073, 1.768, 15.72], [-1.535, 2.658, 16.981], [-4.611, 2.658, 16.981], [1.541, 2.658, 16.981], [-1.535, 0.879, 18.229], [0.003, 3.542, 18.229], [-3.073, 3.542, 18.229], [-1.534, 4.432, 19.483], [0.004, 1.769, 19.483], [-3.072, 1.769, 19.483], [-1.534, 2.653, 20.736], [-4.61, 2.653, 20.736], [1.542, 2.653, 20.736]]}, "structure_relaxed_in_r2scan": {"lattice_angstrom": [[4.614, 2.664, 0.0], [-4.614, 2.664, 0.0], [-0.0, 1.765, 36.835]], "species": ["Ti", "Ti", "Ti", "C", "C", "C", "Ti", "Ti", "Ti", "Si", "Si", "Si", "C", "C", "C", "Si", "Si", "Si", "C", "C", "C", "Si", "Si", "Si", "C", "C", "C", "Si", "Si", "Si", "C", "C", "C", "Si", "Si", "Si", "C", "C", "C", "Si", "Si", "Si", "C", "C", "C", "Si", "Si", "Si", "C", "C", "C", "Si", "Si", "Si", "C", "C", "C", "Si", "Si", "Si", "C", "C", "C", "Ti", "Ti", "Ti", "C", "C", "C", "Ti", "Ti", "Ti", "C", "C", "C", "Ti", "Ti", "Ti", "C", "C", "C", "Ti", "Ti", "Ti", "C", "C", "C"], "cartesian_positions_angstrom": [[-3.074, 1.78, -14.96], [-1.536, 4.444, -14.96], [0.002, 1.78, -14.96], [-4.612, 2.668, -13.648], [-1.536, 2.667, -13.648], [1.54, 2.668, -13.648], [-3.074, 3.556, -12.523], [0.002, 3.556, -12.523], [-1.536, 0.892, -12.523], [1.54, 2.666, -10.385], [0.002, 5.33, -10.385], [-1.536, 2.666, -10.385], [-3.074, 3.554, -9.743], [0.001, 3.554, -9.743], [3.077, 3.554, -9.743], [-3.076, 3.554, -7.864], [-0.0, 3.554, -7.864], [-1.538, 0.89, -7.864], [-0.0, 1.778, -7.242], [1.538, 4.442, -7.242], [-1.538, 4.441, -7.241], [0.0, 1.777, -5.35], [1.538, 4.44, -5.35], [-1.538, 4.441, -5.349], [1.538, 0.888, -4.717], [-1.538, 0.889, -4.716], [0.0, 3.552, -4.717], [1.538, 0.888, -2.832], [-1.538, 0.888, -2.832], [0.0, 3.552, -2.832], [-1.538, 2.664, -2.209], [0.0, 0.0, -2.209], [1.538, 2.664, -2.209], [-1.538, 2.664, -0.315], [0.0, 0.0, -0.315], [1.538, 2.664, -0.315], [1.538, 0.888, 0.315], [-1.538, 0.888, 0.315], [0.0, 3.552, 0.315], [1.538, 0.888, 2.203], [-1.538, 0.888, 2.203], [0.0, 3.552, 2.203], [0.0, 1.776, 2.826], [1.538, 4.44, 2.826], [-1.538, 4.44, 2.826], [-0.0, 1.774, 4.717], [1.538, 4.438, 4.717], [-1.538, 4.438, 4.717], [1.537, 0.886, 5.356], [-1.538, 0.886, 5.356], [-0.0, 3.55, 5.356], [-1.537, 0.885, 7.238], [-3.075, 3.549, 7.238], [0.001, 3.549, 7.238], [1.538, 2.66, 7.868], [-1.537, 2.661, 7.868], [-4.613, 2.661, 7.868], [-1.537, 2.661, 9.758], [1.539, 2.661, 9.758], [-4.613, 2.661, 9.758], [-3.075, 3.548, 10.422], [0.001, 3.548, 10.422], [-1.537, 0.884, 10.422], [-3.075, 1.78, 12.108], [0.001, 1.78, 12.108], [3.077, 1.78, 12.108], [-4.612, 2.664, 13.178], [-1.537, 2.664, 13.178], [1.539, 2.664, 13.178], [-3.074, 3.551, 14.515], [0.001, 3.551, 14.515], [-1.537, 0.888, 14.515], [-1.536, 4.439, 15.703], [0.001, 1.775, 15.703], [-3.074, 1.775, 15.703], [-1.536, 2.662, 16.958], [-4.612, 2.662, 16.958], [1.539, 2.662, 16.958], [-1.536, 0.884, 18.193], [0.002, 3.548, 18.193], [-3.074, 3.548, 18.193], [-1.536, 4.436, 19.417], [0.002, 1.772, 19.417], [-3.074, 1.772, 19.417], [-1.536, 2.658, 20.682], [-4.612, 2.658, 20.682], [1.539, 2.658, 20.682]]}}], "notes_on_the_results": {"notes": ["the search could add or remove atoms at the chemical potentials given, as if from a reservoir, and the interface energy includes what that gained; had the two crystals been their only source, with pure elements left over, the same cells would give 1.65 J/m², or less if those elements reacted in turn"]}, "run_times": ["structure search with the learned potential PET-MAD, 2 runs (87 to 203 atoms): 427 to 744 s each on 16 vCPUs (AMD EPYC).", "r²SCAN relaxation in our DFT code (87 atoms): 99 s on 16 vCPUs (AMD EPYC).", "r²SCAN single point in our DFT code (87 atoms): 127 s on 16 vCPUs (AMD EPYC)."]}